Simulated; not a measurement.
{"formula": "Rb2AgCdCl5", "space_group": "Cmc2_1", "property": "Bader charges", "method": {"name": "r²SCAN+rVV10, with Bader's analysis of the density", "program": "our DFT code", "known_error": "In our tests on over 100 crystals, our DFT code's and VASP's mean charges of an element differed by 0.01 e in the median, and by about 0.3 e at most, in perchlorates, where our DFT code's match a calculation with all the electrons."}, "notes": ["Sites are numbered by element in the order of the structure's list, and are given only where an element's atoms differ by 0.05 e or more.", "A Bader charge is not an oxidation state: in a salt it's usually smaller, and in an alloy it also counts how the atoms share the space.", "Our own script averages the atoms' charges, and gives any maximum of the density on a bond between two like atoms of a non-metal or metalloid to those atoms.", "The remaining notes are on the crystal's structure and ground state.", "r²SCAN+rVV10 puts Cu's and Ag's filled d levels too high, so such a compound's gap is typically 1 to 2 eV too narrow, and can close."], "caution": "The crystal's structure or ground state is in some doubt; see the notes after the results.", "values": {"mean_charges_e": {"Rb": 0.86, "Ag": 0.55, "Cd": 1.22, "Cl": -0.7}, "charges_of_unlike_sites_e": {"Cl1": -0.62, "Cl2": -0.71, "Cl3": -0.7, "Cl4": -0.74, "Cl5": -0.72}, "mean_basin_volumes_Å3": {"Rb": 26.5, "Ag": 23.4, "Cd": 16.5, "Cl": 30.6}}, "structure": {"cell": {"a": 4.105, "b": 18.125, "c": 13.231}, "sites": [["Rb", "4a", 0, 0.1087, 0], ["Rb", "4a", 0, 0.1373, 0.3821], ["Ag", "4a", 0, 0.4701, 0.2352], ["Cd", "4a", 0, 0.2084, 0.6738], ["Cl", "4a", 0, 0.0658, 0.6322], ["Cl", "4a", 0, 0.2833, 0.042], ["Cl", "4a", 0, 0.3106, 0.3061], ["Cl", "4a", 0, 0.35, 0.6887], ["Cl", "4a", 0, 0.4924, 0.9132]], "relaxed_in": "r²SCAN+rVV10", "starting_structure": "a calculated one from the Alexandria database"}, "ground_state": {"method": "r²SCAN+rVV10", "program": "our DFT code", "energy_above_hull_meV_per_atom": 25, "magnetic_order": "none"}, "notes_on_the_results": {"notes": ["The remaining notes are on the crystal's structure and ground state.", "The crystal's relaxation moved far from the starting structure."]}, "run_times": {"this_property": ["Our DFT code, r²SCAN+rVV10 single point with Bader charges (18 atoms, 80 k-points): 19 s on 16 vCPUs (Intel Xeon)."]}}